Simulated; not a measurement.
{"material": "I4₁md NbAs(001) on R-3c Ti₂O₃(11-20)", "family": "joints between two conductors", "design": {"substrate": "Ti2O3", "film": "NbAs", "fit": 1}, "method": "One abrupt interface between two stoichiometric slabs in vacuum, at 0 K, with the film strained to the substrate. Indices are on the axes of each space group's standard setting. Each crystal was relaxed beforehand in r²SCAN+rVV10 in VASP. The learned potential PET-MAD ranked its faces and endings, and with D3 chose the arrangement, and but for magnetic metals and some other magnets set the film's thinning and inner displacements and each slab's far face, which DFT holds as they are. On earlier builds of our DFT code (PAW, 480 eV, dipole correction), r²SCAN+rVV10 first relaxed up to 6 Å on each side of the interface, and the same atoms of each slab alone, for up to three pairs of endings. The reported pair is the one that then had the highest work of separation less the cost of its two cuts, which is the potential's less what the bare slabs gain in DFT. The (001) of NbAs is cut with its metal outermost. Wherever its bare slab's outer plane isn't yet wholly of As, the method starts that slab again with its outer bilayer slid and turned over, so that each Nb lies over an atom of As in the next bilayer, and each As over one of Nb. The film is then joined to the substrate again. PET-MAD, with D3, tries 48 placings of the two relaxed slabs as rigid bodies, and r²SCAN+rVV10 relaxes the best. That cell ends 0.45 J/m² above the first, so the first is reported. In the reported joined cell, NbAs's outer plane is still wholly of Nb. The other bare slab is the search's own, and may not be its lowest.", "check_against_measurements": {"summary": "The works were compared with published values for 30 pairs. The 6 pairs of solid elements, whose values rest on estimated surface energies, were 0.27 J/m² off (root mean square), but the 24 of a metal on a carbide, nitride or boride, mostly measured as liquid drops and then raised by 28% (the median by which the solid metals' calculated surface energies exceed their liquids' measured surface tensions), were 1.3 J/m² too high on average, and their differences hardly beat predicting none (1.15 against 1.26 J/m²). The work functions of 41 faces, nearly all of elements, were 0.31 eV off, and 0.11 eV too low on average. Works between other compounds, and the distance, are unchecked. About a fifth of the library was added after this comparison: most of its magnets, ordered alloys and semimetals, every crystal of over 24 atoms, and those with Pr, Nd or a noble gas.", "properties": {"work of separation": {"bar": "missed, with an error in a change of 1.18 J/m², against a bar of 0.45 and 1.44 for predicting no change", "least_change_taken_as_resolved": "1.45 J/m²"}, "contact potential": {"bar": "missed, with an error in a change of 0.41 eV, against a bar of 0.30 and 0.82 for predicting no change", "least_change_taken_as_resolved": "0.45 eV"}}}, "warnings": ["Nothing tests how far the two crystals would react in time, or whether this interface could be grown. Other faces, endings or oxygen contents can give very different values."], "caution": "Some of these results are doubtful; see the notes after them.", "substrate": {"formula": "Ti2O3", "space_group": "R-3c", "lattice_lengths_A": [5.09, 5.09, 13.769], "face": "(11-20)", "cells_in_the_ending": 1, "outer_planes_before_relaxing": "O₃, Ti₄ at 0.9 Å, O₃ at 1.8 Å, O₃ at 2.6 Å", "on_the_relaxed_bare_face": "each element's outermost atom lies at a depth of 0.0 Å for O and 0.8 Å for Ti", "bare_work_function_eV": 3.82}, "film": {"formula": "NbAs", "space_group": "I4_1md", "lattice_lengths_A": [3.454, 3.454, 11.718], "face": "(001)", "cells_in_the_ending": 1, "outer_planes_before_relaxing": "Nb, As at 1.0 Å, Nb at 2.9 Å", "on_the_relaxed_bare_face": "each element's outermost atom lies at a depth of 0.0 Å for As and 1.0 Å for Nb", "note": "The lattice lengths are the unstrained crystal's, and the bare levels the strained film's.", "bare_work_function_eV": 4.4}, "fit": "7 cells of NbAs(001) on 2 of Ti₂O₃(11-20), with [1-20] along [2-201], in 80.9 Å² and 156 atoms; the film is strained by +1.4% and −4.4% in the plane and +1.9% along its normal", "values": {"work_of_separation_J_per_m2": 1.03, "shortest_distance_across_A": 2.13, "contact_potential_eV": 0.59}, "standard_errors": {}, "definitions": {"work_of_separation_J_per_m2": "The energy to part the interface into two relaxed slabs, with the film still strained.", "shortest_distance_across_A": "The shortest distance between an atom of the substrate and one of the film.", "contact_potential_eV": "The film's work function less the substrate's, on the bare faces that join."}, "search": ["the learned potential PET-MAD, with D3's dispersion, relaxed 32 placings, and has a work of separation of 3.28 J/m² for this one, against its own bare slabs", "Ti₂O₃ ends, before relaxing and in one cell of its face, in O₃, Ti₄ at 0.9 Å, O₃ at 1.8 Å, O₃ at 2.6 Å", "NbAs ends, before relaxing and in one cell of its face, in Nb, As at 1.0 Å, Nb at 2.9 Å"], "other_endings": [], "bonding": "shortest distance across 2.13 Å (Nb–O, the film's atom first); contacts within 1.17 times their covalent radii and 0.7 Å of both atoms' shortest: Nb–O 12.4 per nm² at 2.13–2.38 Å, Nb–Ti 7.4 per nm² at 2.62–2.97 Å, As–Ti 1.2 per nm² at 3.19 Å", "structure": {"cell_A": [[0.696, 7.425, 0.0], [-10.899, 0.0, 0.0], [0.0, 0.0, 38.4]], "symbols": "O O O Ti Ti Ti Ti O O O O O O Ti Ti Ti Ti O O O O O O Ti Ti Ti Ti O O O O O O Ti Ti Ti Ti O O O O O O Ti Ti Ti Ti O O O O O O Ti Ti Ti Ti O O O O O O Ti Ti Ti Ti O O O O O O Ti Ti Ti Ti O O O O O O Ti Ti Ti Ti O O O O O O Ti Ti Ti Ti O O O As Nb As Nb As Nb As Nb As Nb As Nb As Nb As Nb As Nb As Nb As Nb As Nb As Nb As Nb As Nb As Nb As Nb As Nb As Nb As Nb As Nb As Nb As Nb As Nb As Nb As Nb As Nb As Nb", "substrate_atoms": 100, "positions_from_the_learned_potential_A": [[-10.38, 5.56, 7.52], [-3.26, 3.03, 7.69], [-1.83, 0.68, 7.7], [-0.94, 6.34, 8.34], [-3.58, 1.18, 8.56], [-3.46, 4.8, 8.35], [-1.52, 2.52, 8.56], [-1.5, 4.43, 9.14], [-2.9, 6.71, 9.14], [-10.72, 1.85, 9.33], [-2.55, 1.86, 10.07], [-0.23, 6.73, 10.12], [-4.17, 4.41, 10.12], [-4.23, 2.56, 10.99], [-0.58, 4.86, 10.92], [-0.86, 1.15, 10.99], [-3.82, 6.27, 10.92], [-4.49, 0.66, 11.75], [-0.61, 3.05, 11.75], [-2.2, 5.57, 11.88], [-10.38, 5.57, 12.52], [-3.3, 3.02, 12.68], [-1.8, 0.69, 12.68], [-1.11, 6.27, 13.48], [-3.65, 1.15, 13.48], [-3.3, 4.87, 13.48], [-1.45, 2.56, 13.48], [-1.46, 4.39, 14.24], [-2.95, 6.74, 14.28], [-10.71, 1.88, 14.43], [-2.55, 1.87, 15.08], [-0.16, 6.72, 15.2], [-4.21, 4.39, 15.21], [-4.17, 2.57, 16.01], [-0.57, 4.81, 15.93], [-0.89, 1.14, 16.01], [-3.8, 6.23, 16.01], [-4.58, 0.69, 16.73], [-0.57, 3.01, 16.81], [-2.15, 5.53, 16.81], [0.49, 5.47, 17.51], [-3.37, 2.98, 17.74], [-1.92, 0.66, 17.67], [-1.09, 6.25, 18.37], [-3.74, 0.97, 18.54], [-3.65, 4.68, 18.84], [-1.52, 2.52, 18.54], [-1.59, 4.43, 19.35], [-2.96, 6.54, 19.05], [-5.46, 1.38, 19.5], [-4.93, 5.56, 7.52], [-8.71, 3.03, 7.69], [-7.28, 0.68, 7.7], [-6.39, 6.34, 8.34], [-9.03, 1.18, 8.56], [-8.91, 4.8, 8.35], [-6.97, 2.52, 8.56], [-6.95, 4.43, 9.14], [-8.35, 6.71, 9.14], [-5.27, 1.85, 9.33], [-8.0, 1.86, 10.07], [-5.68, 6.73, 10.12], [-9.62, 4.41, 10.12], [-9.68, 2.56, 10.99], [-6.03, 4.86, 10.92], [-6.31, 1.15, 10.99], [-9.27, 6.27, 10.92], [-9.94, 0.66, 11.75], [-6.06, 3.05, 11.75], [-7.65, 5.57, 11.88], [-4.93, 5.57, 12.52], [-8.75, 3.02, 12.68], [-7.25, 0.69, 12.68], [-6.56, 6.27, 13.48], [-9.1, 1.15, 13.48], [-8.75, 4.87, 13.48], [-6.9, 2.56, 13.48], [-6.9, 4.4, 14.28], [-8.39, 6.74, 14.31], [-5.29, 1.86, 14.42], [-8.0, 1.87, 15.07], [-5.67, 6.73, 15.23], [-9.59, 4.41, 15.23], [-9.6, 2.57, 16.08], [-6.07, 4.86, 16.03], [-6.43, 1.15, 16.03], [-9.22, 6.34, 16.08], [-9.94, 0.74, 16.8], [-6.02, 3.02, 16.81], [-7.62, 5.58, 17.03], [-4.95, 5.56, 17.59], [-8.66, 3.08, 17.75], [-7.32, 0.79, 17.7], [-6.5, 6.44, 18.62], [-9.02, 1.35, 18.81], [-8.88, 4.9, 18.62], [-6.69, 2.7, 18.71], [-6.98, 4.55, 19.48], [-8.54, 6.79, 19.04], [-0.04, 1.55, 19.43], [-4.57, 3.48, 30.88], [-3.59, 5.6, 29.91], [-5.2, 5.07, 27.91], [-2.96, 4.01, 26.9], [-3.58, 5.62, 24.94], [-4.55, 3.49, 23.97], [-6.17, 2.95, 22.09], [-3.98, 1.92, 21.06], [-7.78, 2.42, 30.88], [-6.8, 4.54, 29.91], [-8.41, 4.01, 27.91], [-6.18, 2.95, 26.9], [-6.82, 4.54, 24.94], [-7.81, 2.41, 23.96], [-9.36, 1.83, 21.96], [-7.05, 0.85, 21.0], [-0.1, 1.36, 30.88], [-10.02, 3.48, 29.91], [-0.73, 2.95, 27.91], [-9.39, 1.89, 26.9], [-10.04, 3.47, 24.94], [-0.1, 1.35, 23.92], [-1.73, 0.84, 21.92], [-9.7, 7.17, 20.81], [-3.31, 0.3, 30.88], [-2.33, 2.42, 29.91], [-3.94, 1.89, 27.91], [-1.7, 0.83, 26.9], [-2.32, 2.42, 24.95], [-3.3, 0.31, 23.92], [-4.21, 7.13, 21.97], [-2.01, 6.11, 20.93], [-5.83, 6.66, 30.88], [-5.54, 1.36, 29.91], [-7.15, 0.83, 27.91], [-4.22, 7.19, 26.9], [-5.54, 1.35, 24.95], [-5.84, 6.67, 23.94], [-7.49, 6.21, 21.98], [-5.32, 5.03, 20.99], [-9.04, 5.6, 30.88], [-8.76, 0.3, 29.91], [-9.67, 7.19, 27.91], [-7.44, 6.13, 26.9], [-8.78, 0.29, 24.95], [-9.07, 5.6, 23.93], [0.27, 5.11, 21.95], [-8.37, 4.0, 21.12], [-1.36, 4.54, 30.88], [-0.37, 6.66, 29.91], [-1.98, 6.13, 27.91], [0.25, 5.07, 26.9], [-0.39, 6.67, 24.94], [-1.35, 4.55, 23.94], [-2.97, 4.01, 21.99], [-0.65, 2.97, 20.96]], "relaxed_positions_A": [[-10.38, 5.56, 7.52], [-3.26, 3.03, 7.69], [-1.83, 0.68, 7.7], [-0.94, 6.34, 8.34], [-3.58, 1.18, 8.56], [-3.46, 4.8, 8.35], [-1.52, 2.52, 8.56], [-1.5, 4.43, 9.14], [-2.9, 6.71, 9.14], [-10.72, 1.85, 9.33], [-2.55, 1.86, 10.07], [-0.23, 6.73, 10.12], [-4.17, 4.41, 10.12], [-4.23, 2.56, 10.99], [-0.58, 4.86, 10.92], [-0.86, 1.15, 10.99], [-3.82, 6.27, 10.92], [-4.49, 0.66, 11.75], [-0.61, 3.05, 11.75], [-2.2, 5.57, 11.88], [-10.38, 5.57, 12.52], [-3.3, 3.02, 12.68], [-1.8, 0.69, 12.68], [-1.11, 6.27, 13.48], [-3.65, 1.15, 13.48], [-3.3, 4.87, 13.48], [-1.45, 2.56, 13.48], [-1.46, 4.39, 14.23], [-2.95, 6.73, 14.27], [-10.72, 1.86, 14.43], [-2.54, 1.86, 15.07], [-0.18, 6.69, 15.21], [-4.19, 4.39, 15.21], [-4.16, 2.54, 16.02], [-0.61, 4.82, 15.95], [-0.9, 1.15, 16.03], [-3.81, 6.25, 16.02], [-4.55, 0.68, 16.74], [-0.55, 3.02, 16.8], [-2.18, 5.5, 16.82], [0.52, 5.48, 17.48], [-3.37, 2.97, 17.76], [-1.89, 0.64, 17.72], [-1.03, 6.23, 18.4], [-3.72, 0.97, 18.56], [-3.61, 4.71, 18.83], [-1.51, 2.52, 18.52], [-1.57, 4.46, 19.33], [-2.91, 6.53, 19.05], [-5.43, 1.43, 19.49], [-4.93, 5.56, 7.52], [-8.71, 3.03, 7.69], [-7.28, 0.68, 7.7], [-6.39, 6.34, 8.34], [-9.03, 1.18, 8.56], [-8.91, 4.8, 8.35], [-6.97, 2.52, 8.56], [-6.95, 4.43, 9.14], [-8.35, 6.71, 9.14], [-5.27, 1.85, 9.33], [-8.0, 1.86, 10.07], [-5.68, 6.73, 10.12], [-9.62, 4.41, 10.12], [-9.68, 2.56, 10.99], [-6.03, 4.86, 10.92], [-6.31, 1.15, 10.99], [-9.27, 6.27, 10.92], [-9.94, 0.66, 11.75], [-6.06, 3.05, 11.75], [-7.65, 5.57, 11.88], [-4.93, 5.57, 12.52], [-8.75, 3.02, 12.68], [-7.25, 0.69, 12.68], [-6.56, 6.27, 13.48], [-9.1, 1.15, 13.48], [-8.75, 4.87, 13.48], [-6.9, 2.56, 13.48], [-6.9, 4.4, 14.28], [-8.4, 6.74, 14.29], [-5.28, 1.86, 14.42], [-8.0, 1.88, 15.06], [-5.68, 6.73, 15.23], [-9.6, 4.4, 15.21], [-9.58, 2.56, 16.06], [-6.06, 4.85, 16.04], [-6.41, 1.16, 16.02], [-9.22, 6.34, 16.06], [-9.92, 0.73, 16.79], [-6.01, 3.03, 16.81], [-7.61, 5.59, 17.01], [-4.94, 5.56, 17.6], [-8.7, 3.09, 17.74], [-7.3, 0.8, 17.7], [-6.5, 6.46, 18.6], [-9.02, 1.34, 18.81], [-8.89, 4.93, 18.63], [-6.77, 2.65, 18.69], [-6.98, 4.53, 19.46], [-8.54, 6.81, 19.05], [-0.06, 1.51, 19.44], [-4.58, 3.46, 30.95], [-3.6, 5.58, 29.97], [-5.21, 5.05, 27.97], [-2.97, 3.99, 26.96], [-3.59, 5.59, 25.0], [-4.56, 3.47, 24.0], [-6.18, 2.94, 22.1], [-4.0, 1.9, 21.09], [-7.79, 2.4, 30.95], [-6.81, 4.52, 29.97], [-8.42, 3.99, 27.97], [-6.19, 2.93, 26.96], [-6.83, 4.52, 25.0], [-7.82, 2.39, 23.98], [-9.36, 1.83, 21.94], [-7.03, 0.83, 21.02], [-0.11, 1.34, 30.95], [-10.03, 3.46, 29.97], [-0.74, 2.93, 27.97], [-9.4, 1.87, 26.96], [-10.05, 3.45, 24.98], [-0.1, 1.33, 23.93], [-1.75, 0.83, 21.94], [-9.72, 7.12, 20.8], [-3.32, 0.28, 30.95], [-2.34, 2.4, 29.97], [-3.95, 1.87, 27.97], [-1.71, 0.81, 26.96], [-2.32, 2.4, 24.98], [-3.3, 0.28, 23.96], [-4.21, 7.1, 22.01], [-2.03, 6.1, 20.94], [-5.84, 6.64, 30.95], [-5.55, 1.34, 29.97], [-7.16, 0.81, 27.97], [-4.23, 7.18, 26.96], [-5.55, 1.34, 25.0], [-5.85, 6.65, 23.98], [-7.5, 6.22, 22.02], [-5.35, 5.04, 20.99], [-9.05, 5.58, 30.95], [-8.77, 0.28, 29.97], [-9.68, 7.17, 27.97], [-7.45, 6.11, 26.96], [-8.79, 0.28, 25.0], [-9.07, 5.58, 23.98], [0.27, 5.08, 21.97], [-8.35, 3.99, 21.11], [-1.37, 4.52, 30.95], [-0.38, 6.64, 29.97], [-2.0, 6.11, 27.97], [0.24, 5.05, 26.96], [-0.39, 6.66, 25.0], [-1.37, 4.54, 23.98], [-3.0, 4.01, 22.0], [-0.69, 2.96, 20.96]], "largest_force_eV_per_A": 0.057}, "notes_on_the_results": {"warnings": ["Alone, the slab of NbAs has rearranged, moving an atom of Nb by 2.1 Å. Its bare levels are that slab's, and the work is measured against it.", "The new slab is one more start, and not a search of the face's reconstructions, and the second joined cell is one more placing. A lower joined cell would have a higher work, and could have another line-up and dipole. The comparison with measurements had each search's own bare slabs and joined cell, so it doesn't test a work that is found this way."]}, "run_times": ["structure search with the learned potential PET-MAD and D3 (156 atoms): 283 s on 16 vCPUs (AMD EPYC).", "r²SCAN+rVV10 relaxation of a slab in our DFT code, 3 runs (56 to 156 atoms): 75 to 679 s each on 16 vCPUs (Intel Xeon).", "r²SCAN+rVV10 single point of a slab in our DFT code, 3 runs (56 to 156 atoms): 113 to 353 s each on 16 vCPUs (Intel Xeon).", "r²SCAN+rVV10 single point of a slab in our DFT code, 2 runs (156 atoms): 135 to 264 s each on 32 vCPUs (AMD EPYC).", "r²SCAN+rVV10 single point of a slab in our DFT code (100 atoms): 77 s on 16 vCPUs (AMD EPYC).", "r²SCAN+rVV10 single point of a slab in our DFT code, 2 runs (56 atoms): 94 to 101 s each on 8 vCPUs (AMD EPYC).", "r²SCAN+rVV10 relaxation of a slab in our DFT code (56 atoms): 76 s on 8 vCPUs (AMD EPYC).", "search of a film's placings with the learned potential PET-MAD and D3 (156 atoms): 56 s on 16 vCPUs (AMD EPYC).", "r²SCAN+rVV10 relaxation of a slab in our DFT code (156 atoms): 1,041 s on 16 vCPUs (Intel Xeon)."]}